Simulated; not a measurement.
{"formula": "Y5Ir4Si10", "space_group": "P4/mbm", "property": "pair of antisites", "of": {"defect": "two of Ir, Si and Y on each other's sites", "charge": 0}, "method": {"name": "r²SCAN supercell, relaxed in a fixed cell", "program": "dft", "known_error": "It wasn't checked against measurement; in our tests larger cells changed it by up to 0.52 eV, and may change it by more where the two atoms aren't neighbours or leave their sites."}, "notes": ["An element's sites are numbered in the order in which the structure lists them.", "The values leave out spin–orbit coupling."], "values": {"energy_to_exchange_two_nearby_atoms_eV": null}, "structure": {"cell": {"a": 12.61, "c": 4.264}, "sites": [["Y", "2a", 0, 0, 0], ["Y", "4h", 0.1144, 0.6144, 0.5], ["Y", "4h", 0.3248, 0.8248, 0.5], ["Ir", "8i", 0.02, 0.2442, 0], ["Si", "4g", 0.4333, 0.9333, 0], ["Si", "8i", 0.1637, 0.7986, 0], ["Si", "8j", 0.0021, 0.1576, 0.5]], "relaxed_in": "r²SCAN", "starting_structure": "a calculated one from the Materials Project"}, "ground_state": {"method": "r²SCAN", "program": "dft", "energy_above_hull_meV_per_atom": 26, "magnetic_order": "none"}, "notes_on_the_results": {"notes": ["Its energy isn't settled. Of the 41 atoms over 5.0 Å away, it moves 1 by more than the 0.5 Å that is allowed. The largest such move is Si's 0.62 Å, so the supercell may be too small for it, or the crystal unstable. The crystal itself has a lower form, into which the defect lets it relax. With both atoms back on their own sites, the supercell of 76 atoms relaxes to 8 meV per atom under the crystal, or 0.60 eV in all. There Si has moved furthest, by 0.52 Å, and to within 0.1 Å the space group is Pmc2_1. In a metal, so small a gain may come from the sampling of k-points. A pair that lies 2.88 eV above the cheapest fails a check. Of the 35 atoms over 5.0 Å away, it moves 4 by more than the 0.5 Å that is allowed. The largest such move is Si's 0.56 Å, so the supercell may be too small for it, or the crystal unstable. The crystal itself has a lower form, into which the defect lets it relax. With both atoms back on their own sites, the supercell of 76 atoms relaxes to 8 meV per atom under the crystal, or 0.59 eV in all. There Si has moved furthest, by 0.55 Å, and to within 0.1 Å the space group is Ama2. In a metal, so small a gain may come from the sampling of k-points. In a supercell of 76 atoms that repeats every 8.5 Å, the calculation gave 1.56 eV for the exchange of Ir–Si2 (2.38 Å). The swap is set against the supercell relaxed without it, which lies 0.60 eV under the undistorted crystal. A lone swap's energy in this crystal may be very different, so nothing here counts as a value. A learned potential (PET-OMat) gave DFT its first guess. Si1–Y2 (3.18 Å), Si2–Y2 (3.21 Å), Ir–Y2 (3.26 Å) and another Si1–Y2 (3.18 Å) don't count, since on relaxing one of the two atoms goes back to its own site."]}, "run_times": {"this_property": ["The learned potential PET-OMat, relaxations of a supercell with an antisite pair, 2 runs (76 atoms): 83 s (16 defect positions) and 86 s (6 defect positions) on 16 vCPUs (AMD EPYC).", "r²SCAN relaxation in a fixed cell, 14 runs (76 atoms, 16 k-points): from 58 s (6 steps) to 9.0 min (19 steps) on 16 vCPUs, summing to 54 min.", "r²SCAN single point, 29 runs: from 41 s (38 atoms, 350 k-points) to 15 min (76 atoms, 175 k-points) on 16 vCPUs, summing to 1.8 h.", "r²SCAN single point (38 atoms, 32 k-points): 30 s on 4 vCPUs (Intel Xeon).", "Together these used 44 vCPU-hours.", "Its runs, timed or not, include those on the perfect crystal."]}}